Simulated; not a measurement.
{"formula": "Fe5Sn", "space_group": "C2/m", "property": "plasma frequency and Fermi velocity", "method": {"name": "r²SCAN", "program": "The DFT code and BoltzTraP2 26.3.1", "known_error": "In our tests on 28 metals, its plasma frequencies missed the measured ones by 13% in the median and were mostly too high, most of all in the magnets Fe and FeSn, at 1.7 and 2.6 times the measured."}, "notes": ["BoltzTraP2 interpolated the bands from 1909 irreducible k-points. The sums over the Fermi surface are at 300 K, without spin–orbit coupling. The plasma frequency is Drude's, unscreened. All electrons are taken to have one mean free path λ, which isn't calculated. Correlations that make electrons heavier are left out.", "These are the figures of the magnetic order that is given, and can change much with that order.", "The remaining notes are on the crystal's structure and ground state.", "r²SCAN puts the magnetic metals Cr, Fe and Co too low in energy beside many of their compounds, so one that has been made can seem unstable, most of all where that element is among its competing phases. r²SCAN puts grey tin, the reference for Sn, about 0.1 eV per atom too far below white tin, the metal (against the real difference in Mehl et al., arXiv:2010.07168). So a metal's formation energy can be about 0.1 eV too high for each Sn atom, as our fit to measured intermetallics also finds, with a wide scatter. That changes its energy above the hull only where elemental Sn is a competing phase.", "r²SCAN can give a metal moments that are too large, or that the real one lacks, and can choose the wrong order."], "structure": {"cell": {"a": 8.914, "b": 4.179, "c": 5.203, "beta": 125.72}, "sites": [["Fe", "2a", 0, 0, 0], ["Fe", "4i", 0.3225, 0, 0.1401], ["Fe", "4i", 0.3449, 0, 0.6675], ["Sn", "2c", 0, 0, 0.5]], "relaxed_in": "r²SCAN", "starting_structure": "a calculated one from the Alexandria database"}, "values": {"plasma_frequency_eV": 5.16, "rms_fermi_velocity_1e5_m_per_s": 5.27, "resistivity_times_mean_free_path_1e-16_ohm_m2": 11.5, "lowest_plasma_frequency_eV": 4.71, "highest_plasma_frequency_eV": 5.48, "resistivity_times_mean_free_path_along_best_axis_1e-16_ohm_m2": 10.8, "resistivity_times_mean_free_path_along_worst_axis_1e-16_ohm_m2": 13.1, "spin_polarisation_of_current_percent": 61}, "ground_state": {"method": "r²SCAN", "program": "dft", "energy_above_hull_meV_per_atom": 35, "magnetic_order": "ferromagnetic"}, "notes_on_the_results": {"notes": ["The plasma frequency is 5.48 eV at 23° from the normal to the bc plane, 5.27 along b and 4.71 at 12° from [10−1], with a root mean square of 5.16.", "The resistivity times λ is 10.8 × 10⁻¹⁶ Ω m² at 21° from the normal to the ab plane, 10.9 along b and 13.1 along [10−1], with a harmonic mean of 11.5.", "The mean plasma frequency is 4.63 eV for the majority spin and 2.28 eV for the minority spin, which add in squares. In these sums the two spins have 0.18 and 0.31 states per eV and atom, with root-mean-square velocities of 7.84 and 2.92 × 10⁵ m/s. With one relaxation time, the current's spin polarisation is 61%, in favour of the majority spin."]}, "run_times": {"this_property": ["r²SCAN single point with band energies, 8 runs (6 atoms, 1,152 k-points, spin-polarised): from 17 s (bands at 636 k-points) to 28 s (bands at 378 k-points) on 16 vCPUs (AMD EPYC), summing to 2.9 min.", "BoltzTraP2, band interpolation and Boltzmann transport, 3 runs (6 atoms): from 19 s (9 bands, 262 irreducible k-points) to 29 s (10 bands, 1,909 irreducible k-points) on 4 vCPUs (Intel Xeon), summing to 67 s.", "Together these used 51 vCPU-minutes."]}}